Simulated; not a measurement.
{"formula": "NH4CaBr3", "space_group": "Pnma", "property": "refractive index and optical absorption", "method": {"name": "r²SCAN+rVV10 by independent particles, moved to HSE06's gap, without excitons, local fields, phonons or spin–orbit coupling", "program": "dft", "known_error": "In our tests on 54 crystals with direct gaps over 1.2 eV, it missed the refractive index measured below the gap by 3% on average, while Abbe numbers were about a quarter too high, and absorption near the edge was often only half the measured."}, "notes": ["Local fields would lower the index and the absorption most for light polarised perpendicular to its chains.", "The onsets rest on HSE06's gap, which is too narrow in such halides, and leave out excitons, which lower a real edge and so take back part of that error. In our tests on five, that gap lay from 1.5 eV under the measured edge of absorption to 0.3 above it.", "The remaining notes are on the crystal's structure and ground state.", "The gap in r²SCAN+rVV10 is typically 20 to 30% too narrow, by our tests."], "caution": "Some of these results are doubtful; see the notes after them.", "values": {"refractive_index_at_long_wavelengths": 1.75, "electronic_permittivity": 3.08, "refractive_index_at_589_nm": 1.78, "refractive_index_at_589_nm_by_polarisation": {"along a": 1.78, "along b": 1.79, "along c": 1.79}, "birefringence_at_long_wavelengths": 0.006, "birefringence_at_589_nm": 0.006, "abbe_number": 36, "onset_of_direct_absorption_at_1_per_μm_eV": 5.65, "onset_above_band_gap_eV": 0.12, "onset_of_direct_absorption_at_10_per_μm_eV": 6.51, "direct_absorption_at_589_nm_per_μm": 0, "efficiency_of_an_ideal_solar_cell_0.5_μm_thick_by_direct_absorption_percent": 0.0}, "structure": {"cell": {"a": 9.617, "b": 4.318, "c": 15.563}, "sites": [["Ca", "4c", 0.1682, 0.25, 0.0584], ["N", "4c", 0.4404, 0.25, 0.8221], ["H", "4c", 0.0289, 0.25, 0.7145], ["H", "4c", 0.4678, 0.25, 0.8858], ["H", "8d", 0.1188, 0.5587, 0.3071], ["Br", "4c", 0.0225, 0.25, 0.8948], ["Br", "4c", 0.1618, 0.25, 0.4942], ["Br", "4c", 0.2832, 0.25, 0.2248]], "relaxed_in": "r²SCAN+rVV10", "starting_structure": "a calculated one from the Alexandria database"}, "ground_state": {"method": "r²SCAN+rVV10", "program": "dft", "energy_above_hull_meV_per_atom": 0, "magnetic_order": "none"}, "notes_on_the_results": {"notes": ["Every transition is moved up by 0.63 eV, which makes the least direct gap 5.53 eV, as in HSE06. That is also its band gap.", "The transition across r²SCAN+rVV10's least direct gap, at Γ, is allowed: its Kane energy 2|p|²/m is 1.86 eV, as a mean over polarisations (5.6 along a, 0.00 along b and 0.00 along c). Another strong transition lies only 0.11 eV higher, and isn't counted.", "Some polarisation reaches 1 per μm at 5.56 eV, and at 5.72 eV all of them do, a spread of 0.17 eV. By axis, it is first reached at 5.56 eV along a, 5.65 eV along b and 5.72 eV along c.", "Up to 13 eV, the mean ε₂, smoothed by 0.1 eV, has peaks of 4.2 at 6.9 eV and 5.2 at 8.6 eV.", "Spin–orbit coupling, which is left out, narrows the band gap by 0.09 eV, and may move the onsets by as much."]}, "run_times": {"this_property": ["HSE06 single point with band energies (36 atoms, 10 k-points, bands at 5 k-points): 32 s on 32 vCPUs (Intel Xeon).", "r²SCAN+rVV10 single point with independent-particle optics (36 atoms, 36 k-points, 18-point k-mesh for the optics, 228 bands, k·p interpolation between the k-points): 27 s on 16 vCPUs (AMD EPYC).", "r²SCAN+rVV10 single point with independent-particle optics (36 atoms, 36 k-points, 1 k-point for the optics, 97 empty bands): 42 s on 16 vCPUs (Intel Xeon).", "Together these used 35 vCPU-minutes."]}}